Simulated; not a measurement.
{"formula": "C20H24Cd2Cl4N2O4", "space_group": "P-1", "property": "orbital make-up of the electronic states", "method": {"name": "r²SCAN+rVV10, with Löwdin's projections of the states", "program": "our DFT code", "known_error": "In our tests on 61 crystals, our DFT code and VASP agreed within 0.05 eV on a centre and 1 point on a share nine times in ten, but another choice of orbitals often changes a share by 10 to 60% of itself, and typically moves a centre by 0.1 eV, or by 0.3 for an early metal's d and 0.7 for a metal's p."}, "notes": ["Our DFT code projects the states on free atoms' orbitals, made orthogonal by Löwdin's method, and our own script averages over energy, so counts and shares are approximate.", "A shell's centre is the mean energy of the middle 80% of its filled states, over all its element's atoms, and its marks are the means around their 10% and 90% points. Its count includes its share of the bonds, so a formally empty shell has one too.", "What a shell has below the lowest energy that is counted, as in the 2s bands of N, O and F, is left out, so its count can be short.", "In our tests against measurement (in arXiv:1505.05245 and arXiv:2007.11150), r²SCAN put the d states of Zn and Cd 1.6 to 3.2 eV too high.", "Energies are from the valence-band top, and states are counted down to −12 eV, or −17 for Cd 4d. A shell may have gaps between its marks, so its centre is a mean and needn't be a level. Weight in a distant band can pull a mark far out, and the centre too.", "The shares of the highest filled and the lowest empty state are means over any states that are degenerate with them. Those within 0.3 eV can differ, since a flatter band nearby can outweigh that state.", "The rest of the states lies in shells that aren't named, such as most elements' outer s, or in no orbital, as between the atoms. Most metals' empty p shells aren't projected on, so their neighbours' counts and shares take in part of that weight.", "The remaining notes are on the crystal's structure and ground state.", "The gap in r²SCAN+rVV10 is typically 20 to 30% too narrow, by our tests."], "values": {"filled_shells": {"N 2p": {"electrons_per_atom": 3.2, "centre_eV": -7.67, "lower_mark_eV": -9.7, "upper_mark_eV": -4.5}, "H 1s": {"electrons_per_atom": 0.6, "centre_eV": -5.93, "lower_mark_eV": -9.3, "upper_mark_eV": -4.1}, "Cd 4d": {"electrons_per_atom": 10.0, "centre_eV": -7.24, "lower_mark_eV": -7.8, "upper_mark_eV": -6.0}, "C 2p": {"electrons_per_atom": 2.8, "centre_eV": -5.4, "lower_mark_eV": -9.5, "upper_mark_eV": -1.9}, "O 2p": {"electrons_per_atom": 4.8, "centre_eV": -4.08, "lower_mark_eV": -8.2, "upper_mark_eV": -1.4}, "Cl 3p": {"electrons_per_atom": 5.7, "centre_eV": -2.17, "lower_mark_eV": -3.8, "upper_mark_eV": -1.3}}, "shares_within_0.3_eV_of_the_valence_band_top_percent": {"C 2p": 94, "O 2p": 4, "Cl 3p": 1, "the rest": 1}, "shares_within_0.3_eV_of_the_conduction_band_bottom_percent": {"C 2p": 94, "O 2p": 2, "the rest": 3}, "shares_of_the_highest_filled_state_percent": {"C 2p": 92, "O 2p": 5, "Cl 3p": 2, "the rest": 1}, "shares_of_the_lowest_empty_state_percent": {"C 2p": 93, "O 2p": 1, "the rest": 5}}, "structure": {"cell": {"a": 7.155, "b": 8.092, "c": 11.297, "alpha": 106.05, "beta": 99.75, "gamma": 99.63}, "sites": [["N", "2i", 0.2198, 0.2459, 0.7738], ["H", "2i", 0.0245, 0.2192, 0.6049], ["H", "2i", 0.1088, 0.23, 0.8218], ["H", "2i", 0.0803, 0.0184, 0.6224], ["H", "2i", 0.1049, 0.4777, 0.1883], ["H", "2i", 0.1506, 0.4029, 0.3868], ["H", "2i", 0.2053, 0.5033, 0.7701], ["H", "2i", 0.2542, 0.1712, 0.5862], ["H", "2i", 0.3585, 0.4928, 0.908], ["H", "2i", 0.3246, 0.1854, 0.8061], ["H", "2i", 0.3501, 0.6262, 0.5873], ["H", "2i", 0.4357, 0.4486, 0.7633], ["H", "2i", 0.4524, 0.0805, 0.3016], ["Cd", "1a", 0, 0, 0], ["Cd", "1d", 0.5, 0, 0], ["C", "2i", 0.1386, 0.1573, 0.6365], ["C", "2i", 0.1896, 0.5778, 0.2748], ["C", "2i", 0.2173, 0.5348, 0.3891], ["C", "2i", 0.2517, 0.7863, 0.1516], ["C", "2i", 0.2736, 0.7415, 0.2724], ["C", "2i", 0.3107, 0.4359, 0.8057], ["C", "2i", 0.3272, 0.657, 0.4992], ["C", "2i", 0.3876, 0.8742, 0.3855], ["C", "2i", 0.4152, 0.8294, 0.5011], ["C", "2i", 0.4719, 0.0441, 0.3876], ["O", "2i", 0.0845, 0.7975, 0.1013], ["O", "2i", 0.4035, 0.8123, 0.1106], ["Cl", "2i", 0.1752, 0.8676, 0.8197], ["Cl", "2i", 0.3225, 0.2226, 0.1143]], "relaxed_in": "r²SCAN+rVV10", "starting_structure": "a measured one from the Crystallography Open Database"}, "ground_state": {"method": "r²SCAN+rVV10", "program": "our DFT code", "energy_above_hull_meV_per_atom": 127, "magnetic_order": "none"}, "notes_on_the_results": {"notes": ["The remaining notes are on the crystal's structure and ground state.", "Its volume ends 5% smaller than in the measured structure from which it began. The calculation leaves out thermal and zero-point expansion."]}, "run_times": {"this_property": ["Our DFT code, r²SCAN+rVV10 single point with density of states (56 atoms, 48 k-points, 384-point k-mesh for the density of states): 2.5 min on 16 vCPUs (AMD EPYC)."]}}